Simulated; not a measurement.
{"material": "Ru(0001) on TaSi₂(0001) (C40 structure)", "family": "metal films on ceramics with which they would react", "design": {"metal": "Ru(0001)", "substrate": "TaSi2(0001)"}, "interface": "Ru(0001) on TaSi₂(0001) (C40 structure)", "metal_structure": "hcp", "model": "A clean film on a clean face, at 0 K. It is strained to a common cell with at least six of its atoms to a layer, and never to a smaller one or a multiple of that, even where the two lattices match, so it usually meets the face at many different sites. The work of adhesion is the work to part them, or twice the metal's surface energy if that is less. The contact angle follows from it by the Young–Dupré equation.", "method": "r²SCAN+rVV10 with PAW at 450 eV, in the DFT code. The learned potential PET-MAD searched for the face's reconstruction and the film's placing, and DFT relaxed the lowest that it found, with the ceramic's lower half held and the film's outer layers rigid. There is no dipole correction. Each material's crystal and surface energy, and an insulator's band edges, were calculated once beforehand, and aren't among this design's timed runs.", "check_against_measurements": {"summary": "This method failed its check. On 45 pairs that would react, changes in the work of adhesion were 1.3 J/m² from those of liquid drops, mostly read at second hand, where 0.45 was allowed and predicting none gives 0.94. Under half of the large changes had the right sign. The drops' works were divided by 0.78, for temperature. A real drop lies on the products of its reaction, while this film lies on the unreacted crystal. The angle was not scored, and the height and any barrier are unchecked.", "properties": {}}, "work_of_adhesion_J_per_m2": 5.18, "work_to_part_J_per_m2": 5.18, "work_to_part_before_sides_relax_J_per_m2": 5.76, "work_to_part_by_PET_MAD_J_per_m2": 4.07, "given_back_as_sides_relax_J_per_m2": {"film": 0.42, "ceramic": 0.16}, "contact_angle_degrees": 53, "metal_surface_energy_J_per_m2": 3.24, "ceramic_surface_energy_mean_of_both_faces_J_per_m2": 2.76, "first_layer_above_highest_ceramic_atom_angstrom": 1.99, "first_layer_to_nearest_ceramic_atom": {"Ru–Ta": {"least_angstrom": 2.48, "mean_angstrom": 2.87, "film_atoms": 13, "film_atoms_near_the_least": 7, "near_means_within_angstrom": 0.35}, "Ru–Si": {"least_angstrom": 2.26, "mean_angstrom": 2.53, "film_atoms": 13, "film_atoms_near_the_least": 12, "near_means_within_angstrom": 0.35}}, "in_the_top_angstrom_of_a_cell_of_the_bare_face": "2 Si and 1 Ta", "area_angstrom2": 78.7, "film_principal_strains": [-0.0191, -0.0191], "angle_as_laid_between_film_shortest_in_plane_bond_and_face_shortest_repeat_degrees": 13.9, "k_mesh": [3, 3, 1], "crystals": ["TaSi₂ is indexed in P6422, with a = 4.767 Å, c = 6.556 Å, as DFT relaxed it. It started from the Crystallography Open Database's entry 1532207, which PET-MAD relaxed first."], "structure_relaxed_by_PET_MAD": {"cell_angstrom": [[9.533, 0.0, 0.0], [-4.767, 8.256, 0.0], [0.0, 0.0, 30.734]], "elements": ["Ta", "Ta", "Ta", "Ta", "Si", "Si", "Si", "Si", "Si", "Si", "Si", "Si", "Ta", "Ta", "Ta", "Ta", "Si", "Si", "Si", "Si", "Si", "Si", "Si", "Si", "Ta", "Ta", "Ta", "Ta", "Si", "Si", "Si", "Si", "Si", "Si", "Si", "Si", "Ta", "Ta", "Ta", "Ta", "Si", "Si", "Si", "Si", "Si", "Si", "Si", "Si", "Ta", "Ta", "Ta", "Ta", "Si", "Si", "Si", "Si", "Si", "Si", "Si", "Si", "Ta", "Ta", "Ta", "Ta", "Si", "Si", "Si", "Si", "Si", "Si", "Si", "Si", "Ru", "Ru", "Ru", "Ru", "Ru", "Ru", "Ru", "Ru", "Ru", "Ru", "Ru", "Ru", "Ru", "Ru", "Ru", "Ru", "Ru", "Ru", "Ru", "Ru", "Ru", "Ru", "Ru", "Ru", "Ru", "Ru", "Ru", "Ru", "Ru", "Ru", "Ru", "Ru", "Ru", "Ru", "Ru", "Ru", "Ru", "Ru", "Ru", "Ru", "Ru", "Ru", "Ru", "Ru", "Ru", "Ru", "Ru", "Ru", "Ru", "Ru", "Ru", "Ru"], "positions_angstrom": [[2.385, 0.001, 5.676], [0.001, 4.129, 5.676], [7.151, 0.001, 5.676], [4.768, 4.129, 5.676], [0.022, 1.412, 5.501], [-2.362, 5.54, 5.501], [4.788, 1.412, 5.501], [2.405, 5.54, 5.501], [2.365, 2.716, 5.5], [-0.019, 6.844, 5.5], [7.131, 2.716, 5.5], [4.748, 6.844, 5.5], [-1.191, 2.064, 7.782], [-3.574, 6.192, 7.782], [3.576, 2.064, 7.782], [1.192, 6.192, 7.782], [1.261, 3.483, 7.76], [-1.122, 7.611, 7.76], [6.027, 3.483, 7.76], [3.644, 7.611, 7.76], [1.124, 0.645, 7.76], [-1.26, 4.773, 7.76], [5.89, 0.645, 7.76], [3.507, 4.773, 7.76], [1.192, 2.064, 9.962], [-1.192, 6.192, 9.962], [5.958, 2.064, 9.962], [3.575, 6.192, 9.962], [3.632, 0.655, 9.962], [1.249, 4.783, 9.962], [8.399, 0.655, 9.962], [6.016, 4.783, 9.962], [-1.249, 3.473, 9.962], [-3.632, 7.601, 9.962], [3.518, 3.473, 9.962], [1.134, 7.601, 9.962], [2.373, 0.002, 12.147], [0.004, 4.127, 12.152], [7.146, -0.003, 12.156], [4.764, 4.125, 12.156], [-0.014, 1.324, 12.158], [-2.368, 5.435, 12.15], [4.76, 1.316, 12.14], [2.385, 5.436, 12.137], [2.379, 2.812, 12.156], [-0.01, 6.942, 12.152], [7.16, 2.807, 12.156], [4.757, 6.952, 12.142], [-1.197, 2.072, 14.387], [-3.574, 6.204, 14.298], [3.571, 2.052, 14.339], [1.197, 6.171, 14.311], [1.257, 3.476, 14.34], [-1.159, 7.606, 14.33], [6.039, 3.501, 14.313], [3.619, 7.593, 14.358], [1.12, 0.672, 14.312], [-1.223, 4.791, 14.35], [5.888, 0.66, 14.314], [3.528, 4.812, 14.346], [1.136, 2.063, 16.497], [-1.21, 6.22, 16.507], [5.984, 2.087, 16.478], [3.616, 6.176, 16.58], [3.538, 0.753, 16.752], [1.154, 4.742, 16.589], [8.239, 0.636, 16.56], [6.096, 4.852, 16.496], [-1.192, 3.46, 16.789], [-3.575, 7.673, 16.489], [3.785, 3.457, 16.448], [1.012, 7.558, 16.414], [4.364, 8.818, 18.794], [6.125, 6.902, 18.723], [6.877, 9.492, 18.823], [7.214, 2.482, 18.856], [7.901, 5.0, 18.839], [8.687, 7.588, 18.834], [14.177, 1.82, 18.807], [9.77, 3.141, 18.854], [10.481, 5.75, 18.797], [11.382, 8.233, 18.418], [12.217, 3.845, 18.393], [3.531, 6.294, 19.089], [5.28, 4.358, 18.636], [4.686, 7.389, 20.992], [6.436, 5.426, 20.901], [7.208, 7.973, 20.912], [2.824, 9.239, 20.899], [8.306, 3.543, 20.991], [9.025, 6.08, 20.926], [9.813, 8.632, 20.922], [10.151, 1.656, 20.934], [10.89, 4.205, 20.906], [11.552, 6.748, 20.999], [12.696, 2.307, 20.92], [13.443, 4.756, 20.986], [5.736, 2.911, 20.923], [4.274, 8.838, 23.106], [6.107, 6.933, 23.106], [6.84, 9.473, 23.106], [7.207, 2.487, 23.106], [7.94, 5.028, 23.106], [8.673, 7.568, 23.106], [14.173, 1.852, 23.106], [9.773, 3.122, 23.106], [10.507, 5.663, 23.106], [11.24, 8.203, 23.106], [12.34, 3.758, 23.106], [3.54, 6.298, 23.106], [5.373, 4.393, 23.106], [4.64, 7.356, 25.234], [6.474, 5.451, 25.234], [7.207, 7.991, 25.234], [2.807, 9.262, 25.234], [8.307, 3.546, 25.234], [9.04, 6.086, 25.234], [9.773, 8.626, 25.234], [10.14, 1.641, 25.234], [10.873, 4.181, 25.234], [11.607, 6.721, 25.234], [12.707, 2.276, 25.234], [13.44, 4.816, 25.234], [5.74, 2.911, 25.234]]}, "structure_relaxed_by_DFT": {"cell_angstrom": [[9.533, 0.0, 0.0], [-4.767, 8.256, 0.0], [0.0, 0.0, 30.734]], "elements": ["Ta", "Ta", "Ta", "Ta", "Si", "Si", "Si", "Si", "Si", "Si", "Si", "Si", "Ta", "Ta", "Ta", "Ta", "Si", "Si", "Si", "Si", "Si", "Si", "Si", "Si", "Ta", "Ta", "Ta", "Ta", "Si", "Si", "Si", "Si", "Si", "Si", "Si", "Si", "Ta", "Ta", "Ta", "Ta", "Si", "Si", "Si", "Si", "Si", "Si", "Si", "Si", "Ta", "Ta", "Ta", "Ta", "Si", "Si", "Si", "Si", "Si", "Si", "Si", "Si", "Ta", "Ta", "Ta", "Ta", "Si", "Si", "Si", "Si", "Si", "Si", "Si", "Si", "Ru", "Ru", "Ru", "Ru", "Ru", "Ru", "Ru", "Ru", "Ru", "Ru", "Ru", "Ru", "Ru", "Ru", "Ru", "Ru", "Ru", "Ru", "Ru", "Ru", "Ru", "Ru", "Ru", "Ru", "Ru", "Ru", "Ru", "Ru", "Ru", "Ru", "Ru", "Ru", "Ru", "Ru", "Ru", "Ru", "Ru", "Ru", "Ru", "Ru", "Ru", "Ru", "Ru", "Ru", "Ru", "Ru", "Ru", "Ru", "Ru", "Ru", "Ru", "Ru"], "positions_angstrom": [[2.385, 0.001, 5.676], [0.001, 4.129, 5.676], [7.151, 0.001, 5.676], [4.768, 4.129, 5.676], [0.022, 1.412, 5.501], [-2.362, 5.54, 5.501], [4.788, 1.412, 5.501], [2.405, 5.54, 5.501], [2.365, 2.716, 5.5], [-0.019, 6.844, 5.5], [7.131, 2.716, 5.5], [4.748, 6.844, 5.5], [-1.191, 2.064, 7.782], [-3.574, 6.192, 7.782], [3.576, 2.064, 7.782], [1.192, 6.192, 7.782], [1.261, 3.483, 7.76], [-1.122, 7.611, 7.76], [6.027, 3.483, 7.76], [3.644, 7.611, 7.76], [1.124, 0.645, 7.76], [-1.26, 4.773, 7.76], [5.89, 0.645, 7.76], [3.507, 4.773, 7.76], [1.192, 2.064, 9.962], [-1.192, 6.192, 9.962], [5.958, 2.064, 9.962], [3.575, 6.192, 9.962], [3.632, 0.655, 9.962], [1.249, 4.783, 9.962], [8.399, 0.655, 9.962], [6.016, 4.783, 9.962], [-1.249, 3.473, 9.962], [-3.632, 7.601, 9.962], [3.518, 3.473, 9.962], [1.134, 7.601, 9.962], [2.375, 0.008, 12.15], [0.002, 4.137, 12.15], [7.147, 0.003, 12.157], [4.765, 4.128, 12.156], [-0.009, 1.331, 12.16], [-2.374, 5.449, 12.157], [4.76, 1.326, 12.146], [2.386, 5.447, 12.141], [2.376, 2.82, 12.156], [-0.012, 6.941, 12.156], [7.157, 2.809, 12.156], [4.755, 6.952, 12.144], [-1.19, 2.078, 14.384], [-3.588, 6.214, 14.338], [3.561, 2.062, 14.341], [1.216, 6.193, 14.344], [1.26, 3.495, 14.34], [-1.146, 7.608, 14.335], [6.051, 3.502, 14.33], [3.625, 7.604, 14.363], [1.114, 0.671, 14.329], [-1.239, 4.798, 14.354], [5.869, 0.652, 14.327], [3.523, 4.806, 14.347], [1.178, 2.096, 16.477], [-1.222, 6.232, 16.511], [5.97, 2.08, 16.481], [3.61, 6.18, 16.546], [3.571, 0.75, 16.746], [1.158, 4.754, 16.62], [8.194, 0.664, 16.579], [6.107, 4.86, 16.526], [-1.203, 3.45, 16.753], [-3.558, 7.713, 16.545], [3.784, 3.47, 16.486], [1.012, 7.56, 16.483], [4.374, 8.787, 18.731], [6.144, 6.871, 18.724], [6.881, 9.453, 18.799], [7.222, 2.465, 18.835], [7.892, 4.971, 18.815], [8.701, 7.562, 18.821], [14.177, 1.791, 18.811], [9.765, 3.116, 18.814], [10.473, 5.701, 18.803], [11.36, 8.207, 18.484], [12.226, 3.798, 18.444], [3.532, 6.269, 19.027], [5.286, 4.327, 18.596], [4.659, 7.34, 20.976], [6.45, 5.404, 20.911], [7.212, 7.954, 20.92], [2.832, 9.227, 20.912], [8.308, 3.516, 20.975], [9.025, 6.056, 20.93], [9.804, 8.612, 20.933], [10.149, 1.625, 20.918], [10.88, 4.173, 20.921], [11.581, 6.706, 20.982], [12.697, 2.274, 20.912], [13.445, 4.756, 20.964], [5.734, 2.882, 20.933], [4.274, 8.813, 23.064], [6.108, 6.908, 23.064], [6.841, 9.448, 23.064], [7.208, 2.462, 23.064], [7.941, 5.002, 23.064], [8.674, 7.543, 23.064], [14.174, 1.827, 23.064], [9.774, 3.097, 23.064], [10.508, 5.637, 23.064], [11.241, 8.178, 23.064], [12.341, 3.732, 23.064], [3.541, 6.272, 23.064], [5.374, 4.367, 23.064], [4.641, 7.331, 25.192], [6.474, 5.426, 25.192], [7.208, 7.966, 25.192], [2.808, 9.236, 25.192], [8.308, 3.52, 25.192], [9.041, 6.061, 25.192], [9.774, 8.601, 25.192], [10.141, 1.615, 25.192], [10.874, 4.156, 25.192], [11.608, 6.696, 25.192], [12.708, 2.25, 25.192], [13.441, 4.791, 25.192], [5.741, 2.885, 25.192]]}, "notes_on_the_results": {"warnings": ["By PET-MAD's energies of known phases, these two would react, by 0.34 eV an atom. This is their contact before any new phase has grown."]}, "run_times": ["search of a film's placings with PET-MAD (124 atoms): 66 s on 16 vCPUs (Intel Xeon).", "r²SCAN+rVV10 relaxation of a slab, 5 runs (52 to 124 atoms): 42 to 852 s each on 16 vCPUs (Intel Xeon)."]}